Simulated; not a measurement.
{"formula": "CeHf7O16", "space_group": "P1", "property": "Pockels effect", "method": {"name": "r²SCAN perturbation theory for χ⁽²⁾, the Raman tensors, the Born charges and the vibrations at Γ, in a clamped cell at 0 K and at low optical frequency", "program": "The DFT code, with our own scripts for combining those by Veithen, Gonze and Ghosez's formula", "known_error": "In our tests on ten bulk crystals with gaps over 1.5 eV in r²SCAN, a main entry was typically 16% from the measured one and 0.6 to 1.3 times it, but three or four times off against films of AlN and GaN, and other entries were rougher."}, "notes": ["r is in Voigt's notation, with x along a, y along b and z normal to both. Symmetry gives the entries that aren't listed, and all change sign in the inverted crystal.", "Each largest value is over all polarisations of the light and directions of the field. The field's sense, which isn't given, is the one that makes r positive, and its parts' signs follow that.", "A field E changes the refractive index n by −n³rE/2.", "The electrons' and the ions' parts are given for the six largest entries only.", "The values leave out spin–orbit coupling.", "The remaining notes are on the crystal's structure and ground state.", "The gap in r²SCAN is typically 20 to 30% too narrow, by our tests.", "With spin–orbit coupling a gap in r²SCAN is usually too narrow, so it needn't be nearer the real one than the gap without."], "caution": "The crystal's structure or ground state is in some doubt; see the notes after the results.", "structure": {"cell": {"a": 7.175, "b": 7.263, "c": 7.323, "alpha": 60.39, "beta": 60.82, "gamma": 89.68}, "sites": [["Ce", "1a", 0.0023, 0.0022, -0.0019], ["Hf", "1a", 0.0262, 0.5426, 0.9484], ["Hf", "1a", 0.0468, 0.026, 0.4463], ["Hf", "1a", 0.4942, 0.0048, 0.5104], ["Hf", "1a", 0.5095, 0.4938, 0.0093], ["Hf", "1a", 0.522, 0.0413, 0.9453], ["Hf", "1a", 0.5367, 0.5188, 0.4494], ["Hf", "1a", 0.9918, 0.5157, 0.5098], ["O", "1a", 0.0025, 0.3403, 0.8346], ["O", "1a", 0.1247, 0.8931, 0.7357], ["O", "1a", 0.1734, 0.8742, 0.2228], ["O", "1a", 0.1776, 0.3576, 0.1166], ["O", "1a", 0.3072, 0.4824, 0.3537], ["O", "1a", 0.3712, 0.6757, 0.6178], ["O", "1a", 0.4018, 0.1703, 0.697], ["O", "1a", 0.4065, 0.116, 0.2439], ["O", "1a", 0.4896, 0.8112, 0.8515], ["O", "1a", 0.6162, 0.3974, 0.7494], ["O", "1a", 0.6561, 0.8439, 0.1289], ["O", "1a", 0.6726, 0.3887, 0.2016], ["O", "1a", 0.8153, 0.0088, 0.3499], ["O", "1a", 0.8731, 0.1701, 0.6353], ["O", "1a", 0.8761, 0.6771, 0.7083], ["O", "1a", 0.8963, 0.6036, 0.2544]], "relaxed_in": "r²SCAN", "starting_structure": "an ordered model of a disordered alloy, made by putting other elements into a structure from the Materials Project or the Crystallography Open Database and relaxing it with the learned potential PET-OMat"}, "values": {"largest_r_pm_per_V": 6.67, "largest_n3r_pm_per_V": 73.3, "largest_n3r_over_the_permittivity_along_the_field_pm_per_V": 2.82, "of_the_largest_r": {"light_polarised": "at θ = 1° from z and φ = −164° from x", "field": "at θ = 82° from z and φ = −130° from x", "electrons_part_pm_per_V": 0.78, "ions_part_pm_per_V": 5.89, "clamped_permittivity_along_the_field": 26.0, "vibrations_that_give_most": [{"frequency_cm-1": 108, "part_pm_per_V": 1.04, "kinetic_energy": "80% on Hf and 19% on O"}, {"frequency_cm-1": 322, "part_pm_per_V": 0.96, "kinetic_energy": "88% on O and 11% on Hf"}, {"frequency_cm-1": 148, "part_pm_per_V": 0.91, "kinetic_energy": "65% on Hf and 30% on O"}]}, "r_pm_per_V": {"r32": -5.07, "r31": -4.24, "r61": 3.48, "r12": 3.13, "r62": 2.58, "r43": -1.43, "r53": -1.31, "r21": 1.24, "r33": 0.86, "r13": 0.67, "r51": 0.5, "r52": -0.45, "r41": -0.44, "r63": -0.43, "r11": -0.43, "r23": 0.4, "r22": 0.27, "r42": 0.24}, "electrons_parts_pm_per_V": {"r32": -0.62, "r31": -0.51, "r61": 0.81, "r12": 0.84, "r62": 0.47, "r43": -0.61}, "ions_parts_pm_per_V": {"r32": -4.45, "r31": -3.73, "r61": 2.68, "r12": 2.29, "r62": 2.11, "r43": -0.82}, "refractive_indices_for_light_polarised": {"at θ = 28° from z and φ = −155° from x": 2.223, "at θ = 62° from z and φ = 28° from x": 2.228, "at θ = 89° from z and φ = −63° from x": 2.274}}, "ground_state": {"method": "r²SCAN", "program": "dft", "energy_above_hull_meV_per_atom": 44, "magnetic_order": "none"}, "notes_on_the_results": {"notes": ["The electrons' response keeps r²SCAN's own gap, which is about 2.1 eV on its k-mesh, though a mesh can miss the band edges. The cell is clamped, as above its acoustic resonances, so the part that a piezoelectric strain adds is left out.", "The product n³r is largest for about the same light and field as r.", "The ratio of n³r to the clamped permittivity along the field is largest for about the same light and field as r.", "The remaining notes are on the crystal's structure and ground state.", "The ground state's band edges weren't searched for again with spin–orbit coupling, so its gap with that may be too wide."]}, "run_times": {"this_property": ["r²SCAN DFPT Raman tensors and χ⁽²⁾ with their ground state (24 atoms, 4×4×4 k-mesh, 4×4×4 k-mesh for the field's response in a reduced basis): 53 min on 16 vCPUs (AMD EPYC).", "r²SCAN DFPT Γ-point phonons, permittivity and Born charges with their ground state (24 atoms, 60 k-points, 96-point k-mesh for the field's response in a reduced basis): 1.9 h on 16 vCPUs (AMD EPYC).", "Together these used 45 vCPU-hours."]}}